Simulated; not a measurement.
{"reaction": "[PbF2]2 → 2 PbF2", "what": "Splitting the dimer of lead difluoride, in the gas", "about": "Each species is calculated as one uncharged molecule in vacuum, in its lowest form found, whatever its form in a real solid, liquid or vapour. Molecules are chosen to fill series, and some have never been made.", "series": ["Splitting the dimer of MF2, in the gas", "Splitting the dimer of PbZ2, in the gas"], "method": {"program": "The DFT code, in Gaussian basis sets, with all electrons and scalar relativity (X2C).", "structures": "Shapes, conformers and spins were searched with the learned potential OrbMol-v2. The lowest few of each spin were then relaxed in PBE0-D3(BJ), which also gave the harmonic vibrations. That used x2c-TZVPPall on C and H, and the energies' basis on other atoms.", "energies": "Single points on those structures, each with a search for lower electronic states, in x2c-TZVPPall (quadruple zeta from K on) with added diffuse functions, and with no counterpoise correction. Open shells are unrestricted, and so is a singlet where that lowers it. Each species has the spin that is lowest in ωB97M-V, which is the main method. ωB97M(2) is a double hybrid.", "CCSD(T)": "On restricted Hartree–Fock orbitals, in x2c-TZVPPall, plus MP2's change on going to x2c-QZVPPall with added diffuse functions. Hf to Hg instead have cc-pwCVTZ-PP and cc-pwCVQZ-PP, with core potentials. The valence is correlated, with any shells just under it, and the rest is frozen. It isn't extrapolated to a complete basis.", "thermal_terms": "An ideal gas at 1 bar, of rigid rotors with PBE0-D3(BJ)'s unscaled harmonic vibrations. The entropy of modes under about 100 cm⁻¹ is damped by Grimme's formula. Only one conformer counts, so entropies and free energies of floppy molecules are rough. All the methods share these terms, and the spin–orbit shift.", "charges_and_bond_orders": "Intrinsic charges and spin populations come from the DFT code's own form of intrinsic atomic orbitals, and bond orders are Wiberg–Mayer indices in similar orbitals.", "spin_orbit_coupling": "Its shift is that of self-consistent two-component PBE0, in a triple-zeta basis with spin–orbit core potentials on heavy atoms. A light degenerate radical has its first-order lowering instead, and a free F, Cl or Br atom has its hydride's shift plus that lowering (an atom's from the DFT code's built-in PBE atom)."}, "check_against_measurements": "This reaction counts as unchecked, as the check had too few cases like it. On 20 measured enthalpies of splitting dimers (halides of Li, Na, K, Al, Ga, In, Sn and Fe, and Al2Me6), ωB97M-V is off by a mean of 5 kJ/mol (3.1%), and passes the marks that were set beforehand.", "check_of_the_search": "Of 139 random reactions that were searched again, with 2.5 times the effort and other random starts, 0 of 263 species and 2 of 32 saddles came out over 4 kJ/mol lower. The largest fall in a barrier was 41 kJ/mol (13%). The reaction enthalpies moved by a mean of 0.1 kJ/mol (0.04%). That leaves out 1 whose repeat hadn't ended.", "products_less_reactants": {"enthalpy_at_298_K_kJ_per_mol": {"ωB97M-V": 176.4, "PBE0-D3(BJ)": 166.4, "r²SCAN-D4": 177.7, "ωB97M(2)": 173.2, "CCSD(T)": 175.3}, "agreement": "The 5 values agree on its sign. They span 11 kJ/mol, or 6% of ωB97M-V's.", "its_parts_kJ_per_mol": {"ωB97M-V electronic energy": 186.9, "spin–orbit shift": -5.9, "PBE0-D3(BJ) zero-point energy": -3.4, "heating to 298 K": -1.2}, "PBE0-D3(BJ)_entropy_at_298_K_J_per_mol_K": 167, "ωB97M-V_Gibbs_energy_at_1_bar_kJ_per_mol": {"298 K": 127, "500 K": 91, "700 K": 57}, "D3(BJ)_dispersion's_part_of_PBE0's_value_kJ_per_mol": 7.8}, "ceilings_on_the_rate": {"method": "A rough ceiling, as no path was searched: the equilibrium constant, times the rate at which the two products would rejoin if every collision of hard spheres 5 Å across did so, and at most kT/h. A barrier to rejoining, a change of spin or the need to line up makes the real rate lower, perhaps by powers of ten. It's the forward rate alone, in the high-pressure limit, so a small molecule at a reactor's pressure can be far slower, and a surface far faster. The rates aren't checked against measurements, and an error of 10 kJ/mol changes one 8-fold at 300 °C. The methods share their entropies, whose error can be tenfold too, and isn't in the spread.", "200 °C": {"log10_of_the_rate_per_s": {"ωB97M-V": -1.4, "PBE0-D3(BJ)": -0.3, "r²SCAN-D4": -1.5, "ωB97M(2)": -1.0, "CCSD(T)": -1.2}, "spread_across_methods_in_powers_of_ten": 1.3, "in_ωB97M-V": {"set_by": "the products' parting", "ΔH_kJ_per_mol": 173, "log10_of_the_prefactor_of_exp(−ΔH/RT)_per_s": 17.8}}, "300 °C": {"log10_of_the_rate_per_s": {"ωB97M-V": 2.0, "PBE0-D3(BJ)": 2.9, "r²SCAN-D4": 1.9, "ωB97M(2)": 2.3, "CCSD(T)": 2.1}, "spread_across_methods_in_powers_of_ten": 1.0, "in_ωB97M-V": {"set_by": "the products' parting", "ΔH_kJ_per_mol": 172, "log10_of_the_prefactor_of_exp(−ΔH/RT)_per_s": 17.7}}, "400 °C": {"log10_of_the_rate_per_s": {"ωB97M-V": 4.4, "PBE0-D3(BJ)": 5.2, "r²SCAN-D4": 4.3, "ωB97M(2)": 4.6, "CCSD(T)": 4.5}, "spread_across_methods_in_powers_of_ten": 0.9, "in_ωB97M-V": {"set_by": "the products' parting", "ΔH_kJ_per_mol": 170, "log10_of_the_prefactor_of_exp(−ΔH/RT)_per_s": 17.6}}}, "species": [{"species": "[PbF2]2", "name": "lead difluoride dimer", "formula": "F4Pb2", "spin": "singlet", "starts_relaxed": {"by the learned potential": 48, "by DFT, until clearly higher": 5}, "in_PBE0-D3(BJ)": {"bonds_to_the_centre": [{"ligand": "F", "count": 2, "distances_Å": {"Pb–F": 2.043}, "bond_order": 0.63, "relaxed_force_constant_N_per_m": 272, "ligand's_intrinsic_charge_e": -0.63}, {"ligand": "F", "count": 2, "binds": "bridging", "distances_Å": {"Pb–F": [2.233, 2.234]}, "sum_of_those_bonds'_orders": 0.71, "ligand's_intrinsic_charge_e": -0.59}], "angles_degrees": {"F–Pb–F": [74, 90]}, "distance_between_the_centres_Å": 3.572, "bond_order_between_the_centres": 0.06, "centre's_charge_e": {"intrinsic": 1.22, "Bader": 1.49}, "dipole_moment_D": 0.03, "highest_filled_level_eV": -8.81, "orbital_gap_eV": 6.79, "zero_point_energy_kJ_per_mol": 18.1, "entropy_at_298_K_J_per_mol_K": 417, "strongest_harmonic_infrared_bands_[cm⁻¹,km/mol]": [[187, 12], [311, 71], [374, 322], [528, 202]], "atoms_Å": "Pb 0.000 0.000 0.000; F -0.448 -1.331 -1.484; F -1.644 -0.841 1.256; Pb -3.477 0.334 0.750; F -3.045 1.664 2.239; F -1.829 1.181 -0.498"}}, {"species": "PbF2", "name": "lead difluoride", "formula": "F2Pb", "spin": "singlet", "spins_tried": ["singlet", "triplet"], "starts_relaxed": {"by the learned potential": 14, "by DFT, until clearly higher": 6}, "in_PBE0-D3(BJ)": {"bonds_to_the_centre": [{"ligand": "F", "count": 2, "distances_Å": {"Pb–F": 2.036}, "bond_order": 0.66, "relaxed_force_constant_N_per_m": 289, "ligand's_intrinsic_charge_e": -0.62}], "angles_degrees": {"F–Pb–F": [96]}, "centre's_charge_e": {"intrinsic": 1.24, "Bader": 1.44}, "dipole_moment_D": 4.92, "highest_filled_level_eV": -9.09, "orbital_gap_eV": 6.26, "zero_point_energy_kJ_per_mol": 7.4, "entropy_at_298_K_J_per_mol_K": 292, "strongest_harmonic_infrared_bands_[cm⁻¹,km/mol]": [[160, 8], [524, 131], [546, 93]], "atoms_Å": "Pb 0.000 0.000 0.000; F -1.848 -0.801 0.297; F 0.677 -1.473 -1.231"}}], "notes_on_the_results": {"remarks": ["The dimer is bridged by 2 F."]}, "run_times": ["search over shapes, conformers and spins, with the learned potential OrbMol-v2, 2 runs (3 to 6 atoms): 12 to 47 s each on 4 vCPUs (AMD EPYC).", "PBE0-D3(BJ) relaxations and vibrations, in the DFT code (6 atoms): 985 s on 8 vCPUs (AMD EPYC).", "single points in four functionals, with PBE0's charges and bond orders, in the DFT code (6 atoms): 78 s on 8 vCPUs (AMD EPYC).", "PBE0-D3(BJ) relaxations and vibrations, in the DFT code (3 atoms): 313 s on 4 vCPUs (AMD EPYC).", "single points in four functionals, with PBE0's charges and bond orders, in the DFT code (3 atoms): 56 s on 4 vCPUs (AMD EPYC).", "PBE0 single points without and with spin–orbit coupling, in the DFT code, 2 runs (3 to 6 atoms): 6 to 17 s each on 4 vCPUs (AMD EPYC).", "CCSD(T) in a triple-zeta basis, and MP2 in a quadruple-zeta one, in the DFT code (6 atoms): 71 s on 16 vCPUs (AMD EPYC).", "CCSD(T) in a triple-zeta basis, and MP2 in a quadruple-zeta one, in the DFT code (3 atoms): 12 s on 8 vCPUs (AMD EPYC)."]}